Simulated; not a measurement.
{"formula": "SnGe4O9", "space_group": "C2", "property": "refractive index and optical absorption", "method": {"name": "r²SCAN by independent particles, moved to HSE06's gap, without excitons, local fields, phonons or spin–orbit coupling", "program": "dft", "known_error": "In our tests on 54 crystals with direct gaps over 1.2 eV, it missed the refractive index measured below the gap by 3% on average, while Abbe numbers were about a quarter too high, and absorption near the edge was often only half the measured."}, "notes": ["Coordinates of k are in the reciprocal axes of the conventional cell.", "The remaining notes are on the crystal's structure and ground state.", "The gap in r²SCAN is typically 20 to 30% too narrow, by our tests."], "structure": {"cell": {"a": 7.385, "b": 11.504, "c": 4.645, "beta": 114.76}, "sites": [["Sn", "2a", 0, 0, 0], ["Ge", "2a", 0, 0.708, 0], ["Ge", "2b", 0, 0.5318, 0.5], ["Ge", "4c", 0.2198, 0.3108, 0.3185], ["O", "2a", 0, 0.2709, 0], ["O", "4c", 0.1059, 0.8385, 0.8445], ["O", "4c", 0.1307, 0.5981, 0.8642], ["O", "4c", 0.1983, 0.4434, 0.4966], ["O", "4c", 0.22, 0.7045, 0.3933]], "relaxed_in": "r²SCAN", "starting_structure": "a calculated one from the Open Quantum Materials Database"}, "values": {"refractive_index_at_long_wavelengths": 1.9, "electronic_permittivity": 3.6, "refractive_index_at_589_nm": 1.94, "refractive_index_at_589_nm_by_polarisation": {"at 24° from c": 1.91, "along b": 1.94, "at 49° from a": 1.97}, "birefringence_at_long_wavelengths": 0.053, "birefringence_at_589_nm": 0.057, "abbe_number": 30, "onset_of_direct_absorption_at_1_per_μm_eV": 4.79, "onset_above_band_gap_eV": 0.12, "onset_of_direct_absorption_at_10_per_μm_eV": 4.85, "direct_absorption_at_589_nm_per_μm": 0, "efficiency_of_an_ideal_solar_cell_0.5_μm_thick_by_direct_absorption_percent": 0.0}, "ground_state": {"method": "r²SCAN", "program": "dft", "energy_above_hull_meV_per_atom": 73, "magnetic_order": "none"}, "notes_on_the_results": {"notes": ["Every transition is moved up by 0.80 eV, which makes the least direct gap 4.79 eV, as in HSE06. The band gap in HSE06 is 4.67 eV, and without phonons nothing is absorbed between the two.", "The transition across r²SCAN's least direct gap, at the zone-boundary point k = (0, 0, 0.5), is allowed: its Kane energy 2|p|²/m is 1.21 eV, as a mean over polarisations.", "The polarisations' onsets lie close together: their spread, from where one reaches 1 per μm to where all do, is 0.05 eV.", "Up to 12 eV, the mean ε₂, smoothed, has peaks of 4.3 at 5.1 eV, 2.3 at 6.4 eV, 3.3 at 7.2 eV and 3.2 at 8.6 eV.", "The onsets share the error of HSE06's gap. In our tests on crystals other than halides to which it gave 4 to 6 eV, HSE06 missed 14 measured band gaps by 0.4 eV on average, nearly always too narrow, and 28 edges of absorption by as much, either way."]}, "run_times": {"this_property": ["HSE06 single point with band energies (14 atoms, 36 k-points, bands at 4 k-points): 20 s on 16 vCPUs (AMD EPYC).", "r²SCAN single point with independent-particle optics, 2 runs (14 atoms, 96 k-points): 20 s (1 k-point for the optics, 24 empty bands) and 7.0 min (41 empty bands) on 4 vCPUs (AMD EPYC).", "Together these used 35 vCPU-minutes."]}}